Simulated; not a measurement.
{"formula": "LaAg6F12", "space_group": "R-3", "property": "magnetic ordering temperature, exchange couplings and magnons", "method": {"name": "r²SCAN fit to collinear orders' energies, with a classical Monte Carlo", "program": "The DFT code and UppASD 6.0.2", "known_error": "Our tests had too few crystals with such spins to give its error."}, "notes": ["These values belong to the calculated collinear order, which may well not be the real one, and another order would have others.", "The Curie–Weiss temperature is much rougher than an ordering temperature, and can have the wrong sign where couplings compete.", "A coupling's neighbours are the number of such pairs that an atom of its first site has, on average.", "With the same couplings, quantum spins S would have mean-field and Curie–Weiss temperatures (S + 1)/S times as large as these classical ones.", "The remaining notes are on the crystal's structure and ground state.", "r²SCAN can choose the wrong magnetic order, or give one to a crystal that really has none."], "caution": "Some of these results are doubtful; see the notes after them.", "values": {"curie_temperature_K": 38, "mean_field_temperature_K": 199, "curie_weiss_temperature_K": 199, "model_keeps_the_order": true, "magnon_bandwidth_meV": 413, "mean_spins_with_what_they_induce_μB": {"Ag": 0.5}, "chief_couplings": [{"pair": "Ag–Ag", "distance_Å": 3.4, "neighbours": 1, "J_meV": 4.1}, {"pair": "Ag–Ag", "distance_Å": 3.94, "neighbours": 2, "J_meV": 23.7}]}, "structure": {"cell": {"a": 10.339, "c": 9.754}, "sites": [["Ag", "18f", 0.0207, 0.2468, 0.6413], ["La", "3a", 0, 0, 0], ["F", "18f", 0.002, 0.2083, 0.3819], ["F", "18f", -0.0008, 0.8123, 0.1311]], "relaxed_in": "r²SCAN", "starting_structure": "a calculated one from the Alexandria database"}, "ground_state": {"method": "r²SCAN", "program": "dft", "energy_above_hull_meV_per_atom": 79, "magnetic_order": "ferromagnetic"}, "notes_on_the_results": {"notes": ["Those differ slightly, which adds to the error of any difference between the runs, and can by itself fail a check.", "The couplings are from the energies of collinear orders, with the relaxed crystal held. 24 runs were made, in cells of up to 38 atoms, of which 5 are left out, for moments that changed their sizes or directions. The k-meshes have 36 to 81 points.", "They are fitted to E = −Σ J e·e over pairs of unit vectors, so a positive J favours parallel spins. There are 7 couplings, out to 5.6 Å, which take in those of longer bonds. Of the couplings, 5 are too small to tell from none, and taken as none. The fit has no separate term for one bond within that reach, at 5.63 Å, so its coupling is either missing or taken in by others. The fit misses the energies by 2.3 meV per spin, where those energies span 53 meV per spin. So large a misfit could hide weak couplings that matter, so the results are rough. Divalent silver is like divalent copper, for which KCuF₃ came out over four times too warm, and it has hardly been tested here.", "All of one atom's couplings add up to: Ag +51.5 meV.", "In the model this order is stable against every small turn, so no spiral, canting or other order lies lower.", "In one direction its order has next to no stiffness, since its layers or chains are hardly coupled or since couplings cancel, and a lone layer or chain of such spins never quite orders. So the Monte Carlo's figure is only an estimate: the temperature at which the order spreads across the finite sample that was simulated, or across one of its layers. Whether and where the real crystal orders would depend on its anisotropy and on quantum fluctuations, which are left out.", "The magnons are from linear spin-wave theory without anisotropy, and some spins twist almost freely, at least in one direction, so no stiffness is given for the long waves.", "The remaining notes are on the crystal's structure and ground state.", "Without a U, the gap in r²SCAN of a compound with moments on an open d shell can be several times too narrow."]}, "run_times": {"this_property": ["r²SCAN single point, 25 runs (spin-polarised): from 7 s (19 atoms, 81 k-points) to 69 s (38 atoms, 50 k-points) on 16 vCPUs, summing to 10 min.", "r²SCAN single point (38 atoms, 36 k-points, spin-polarised): 7.2 min on 16 vCPUs (AMD EPYC).", "UppASD, classical Heisenberg Monte Carlo temperature scan with the model's ground state and spin waves (6 spins and 9 couplings per cell, supercells of some thousands of spins): 38 s on 16 vCPUs (AMD EPYC).", "Together these used 4.8 vCPU-hours."]}}